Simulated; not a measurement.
{"series": "The ions of Ta(O)X2, in the gas", "what_changes": "the ligand X", "about": "These values are gathered from the members' own records, and the series may have further members that aren't given here. A pair of members is compared in the methods that have both. The methods disagree on it if two put it in opposite orders, each by more than any stated margin, and it's otherwise too close to tell if one is within that margin. Signs are counted likewise. A percentage is null where the mean size is within the margin. Agreement between methods doesn't show that they're right.", "quantities": [{"quantity": "the vertical ionisation energy, in eV", "methods_and_checks": ["Single points in PySCF, in a triple-zeta basis with diffuse functions (quadruple zeta for CCSD(T)), on ωB97X-D3(BJ) structures, with a shared spin–orbit shift and, unless the value is vertical, zero-point energy. A member may never have been made. The check that follows covers only the members that are marked as within it. On 24 measured vertical ionisation energies of transition metals' compounds (d⁰ and d¹⁰ halides and oxides, metallocenes and two carbonyls), ωB97M-V is off by a mean of 0.22 eV (2.3%), which passes the limit of 5% that was set beforehand, as do its trends."], "members": [{"member": "Ta(O)H2 (X = H)", "ωB97M-V": 8.52, "PBE0-D3(BJ)": 8.55, "r²SCAN-D4": 8.61, "B2GP-PLYP-D3(BJ)": 8.4, "CCSD(T)": 8.39}, {"member": "Ta(O)Me2 (X = Me)", "ωB97M-V": 7.78, "PBE0-D3(BJ)": 7.77, "r²SCAN-D4": 7.79, "B2GP-PLYP-D3(BJ)": 7.67, "CCSD(T)": 7.72}, {"member": "TaOF2 (X = F)", "ωB97M-V": 9.52, "PBE0-D3(BJ)": 9.59, "r²SCAN-D4": 9.59, "B2GP-PLYP-D3(BJ)": 9.44, "CCSD(T)": 9.45}, {"member": "TaOCl2 (X = Cl)", "ωB97M-V": 9.17, "PBE0-D3(BJ)": 9.17, "r²SCAN-D4": 9.18, "B2GP-PLYP-D3(BJ)": 9.05, "CCSD(T)": 9.1}, {"member": "TaOBr2 (X = Br)", "ωB97M-V": 8.98, "PBE0-D3(BJ)": 8.93, "r²SCAN-D4": 8.93, "B2GP-PLYP-D3(BJ)": 8.79, "CCSD(T)": 8.87}, {"member": "TaOI2 (X = I)", "ωB97M-V": 8.64, "PBE0-D3(BJ)": 8.53, "r²SCAN-D4": 8.52, "B2GP-PLYP-D3(BJ)": 8.36, "CCSD(T)": 8.45}, {"member": "TaO(NH2)2 (X = NH2, amido)", "ωB97M-V": 7.58, "PBE0-D3(BJ)": 7.6, "r²SCAN-D4": 7.62, "B2GP-PLYP-D3(BJ)": 7.48, "CCSD(T)": 7.55}, {"member": "TaO(OH)2 (X = OH, hydroxo)", "ωB97M-V": 8.29, "PBE0-D3(BJ)": 8.32, "r²SCAN-D4": 8.32, "B2GP-PLYP-D3(BJ)": 8.18, "CCSD(T)": 8.23}, {"member": "TaO(OMe)2 (X = OMe, methoxo)", "ωB97M-V": 7.77, "PBE0-D3(BJ)": 7.76, "r²SCAN-D4": 7.75, "B2GP-PLYP-D3(BJ)": 7.61, "CCSD(T)": 7.69}], "agreement": {"margin": 0.05, "all methods": {"on_each_member's_sign": {"agree": 9, "disagree": 0}, "on_each_pair's_order": {"agree": 34, "disagree": 1, "too_close_to_tell": 1}}, "PBE0-D3(BJ) against ωB97M-V": {"on_each_member's_sign": {"agree": 9, "disagree": 0}, "on_each_pair's_order": {"agree": 34, "disagree": 0, "too_close_to_tell": 2}, "mean_difference": -0.00333, "mean_absolute_difference_as_percent_of_the_mean_size": 0.4, "mean_absolute_difference_in_changes_between_members_as_percent_of_their_mean_size": 7.3}, "r²SCAN-D4 against ωB97M-V": {"on_each_member's_sign": {"agree": 9, "disagree": 0}, "on_each_pair's_order": {"agree": 34, "disagree": 1, "too_close_to_tell": 1}, "mean_difference": 0.00667, "mean_absolute_difference_as_percent_of_the_mean_size": 0.6, "mean_absolute_difference_in_changes_between_members_as_percent_of_their_mean_size": 9.1}, "B2GP-PLYP-D3(BJ) against ωB97M-V": {"on_each_member's_sign": {"agree": 9, "disagree": 0}, "on_each_pair's_order": {"agree": 34, "disagree": 0, "too_close_to_tell": 2}, "mean_difference": -0.141, "mean_absolute_difference_as_percent_of_the_mean_size": 1.7, "mean_absolute_difference_in_changes_between_members_as_percent_of_their_mean_size": 8.0}, "CCSD(T) against ωB97M-V": {"on_each_member's_sign": {"agree": 9, "disagree": 0}, "on_each_pair's_order": {"agree": 35, "disagree": 0, "too_close_to_tell": 1}, "mean_difference": -0.0889, "mean_absolute_difference_as_percent_of_the_mean_size": 1.0, "mean_absolute_difference_in_changes_between_members_as_percent_of_their_mean_size": 6.5}}}, {"quantity": "the adiabatic ionisation energy, in eV", "methods_and_checks": ["Single points in PySCF, in a triple-zeta basis with diffuse functions (quadruple zeta for CCSD(T)), on ωB97X-D3(BJ) structures, with a shared spin–orbit shift and, unless the value is vertical, zero-point energy. A member may never have been made. Each ion has the lowest form that any start reached. Other isomers weren't searched for, and may lie lower. The check that follows covers only the members that are marked as within it. On 23 measured adiabatic ionisation energies of transition metals' compounds (small oxides, carbonyls, Cp compounds and three monofluorides), ωB97M-V is off by a mean of 0.22 eV (2.9%), which passes the limit of 5% that was set beforehand, as do its trends."], "members": [{"member": "Ta(O)H2 (X = H)", "ωB97M-V": 8.18, "PBE0-D3(BJ)": 8.18, "r²SCAN-D4": 8.24, "B2GP-PLYP-D3(BJ)": 8.05, "CCSD(T)": 8.07}, {"member": "Ta(O)Me2 (X = Me)", "ωB97M-V": 7.33, "PBE0-D3(BJ)": 7.26, "r²SCAN-D4": 7.26, "B2GP-PLYP-D3(BJ)": 7.18, "CCSD(T)": 7.28}, {"member": "TaOF2 (X = F)", "ωB97M-V": 9.01, "PBE0-D3(BJ)": 9.0, "r²SCAN-D4": 8.96, "B2GP-PLYP-D3(BJ)": 8.93, "CCSD(T)": 8.97}, {"member": "TaOCl2 (X = Cl)", "ωB97M-V": 8.73, "PBE0-D3(BJ)": 8.65, "r²SCAN-D4": 8.64, "B2GP-PLYP-D3(BJ)": 8.59, "CCSD(T)": 8.68}, {"member": "TaOBr2 (X = Br)", "ωB97M-V": 8.56, "PBE0-D3(BJ)": 8.44, "r²SCAN-D4": 8.44, "B2GP-PLYP-D3(BJ)": 8.36, "CCSD(T)": 8.49}, {"member": "TaOI2 (X = I)", "ωB97M-V": 8.32, "PBE0-D3(BJ)": 8.15, "r²SCAN-D4": 8.15, "B2GP-PLYP-D3(BJ)": 8.0, "CCSD(T)": 8.16}, {"member": "TaO(NH2)2 (X = NH2, amido)", "ωB97M-V": 7.13, "PBE0-D3(BJ)": 7.07, "r²SCAN-D4": 7.07, "B2GP-PLYP-D3(BJ)": 7.0, "CCSD(T)": 7.09}, {"member": "TaO(OH)2 (X = OH, hydroxo)", "ωB97M-V": 7.79, "PBE0-D3(BJ)": 7.75, "r²SCAN-D4": 7.73, "B2GP-PLYP-D3(BJ)": 7.69, "CCSD(T)": 7.78}, {"member": "TaO(OMe)2 (X = OMe, methoxo)", "ωB97M-V": 7.29, "PBE0-D3(BJ)": 7.22, "r²SCAN-D4": 7.18, "B2GP-PLYP-D3(BJ)": 7.12, "CCSD(T)": 7.23}], "agreement": {"margin": 0.05, "all methods": {"on_each_member's_sign": {"agree": 9, "disagree": 0}, "on_each_pair's_order": {"agree": 34, "disagree": 1, "too_close_to_tell": 1}}, "PBE0-D3(BJ) against ωB97M-V": {"on_each_member's_sign": {"agree": 9, "disagree": 0}, "on_each_pair's_order": {"agree": 34, "disagree": 0, "too_close_to_tell": 2}, "mean_difference": -0.0689, "mean_absolute_difference_as_percent_of_the_mean_size": 0.9, "mean_absolute_difference_in_changes_between_members_as_percent_of_their_mean_size": 7.4}, "r²SCAN-D4 against ωB97M-V": {"on_each_member's_sign": {"agree": 9, "disagree": 0}, "on_each_pair's_order": {"agree": 34, "disagree": 1, "too_close_to_tell": 1}, "mean_difference": -0.0744, "mean_absolute_difference_as_percent_of_the_mean_size": 1.1, "mean_absolute_difference_in_changes_between_members_as_percent_of_their_mean_size": 8.5}, "B2GP-PLYP-D3(BJ) against ωB97M-V": {"on_each_member's_sign": {"agree": 9, "disagree": 0}, "on_each_pair's_order": {"agree": 34, "disagree": 0, "too_close_to_tell": 2}, "mean_difference": -0.158, "mean_absolute_difference_as_percent_of_the_mean_size": 2.0, "mean_absolute_difference_in_changes_between_members_as_percent_of_their_mean_size": 9.2}, "CCSD(T) against ωB97M-V": {"on_each_member's_sign": {"agree": 9, "disagree": 0}, "on_each_pair's_order": {"agree": 35, "disagree": 0, "too_close_to_tell": 1}, "mean_difference": -0.0656, "mean_absolute_difference_as_percent_of_the_mean_size": 0.8, "mean_absolute_difference_in_changes_between_members_as_percent_of_their_mean_size": 5.9}}}, {"quantity": "the adiabatic electron affinity, in eV", "methods_and_checks": ["Single points in PySCF, in a triple-zeta basis with diffuse functions (quadruple zeta for CCSD(T)), on ωB97X-D3(BJ) structures, with a shared spin–orbit shift and, unless the value is vertical, zero-point energy. A member may never have been made. Each ion has the lowest form that any start reached. Other isomers weren't searched for, and may lie lower. The check that follows covers only the members that are marked as within it. On 36 measured adiabatic electron affinities of transition metals' compounds (mostly oxides and carbonyls, with only two halides), ωB97M-V is off by a mean of 0.20 eV (9.8%), which passes the limit of 12% that was set beforehand, as do its trends."], "members": [{"member": "Ta(O)H2 (X = H)", "note": "The methods disagree on the spin of Ta(O)H2⁻: the triplet is lower in PBE0-D3(BJ), by up to 0.08 eV. The relaxed Ta(O)H2⁻ is taken as the singlet in every method. In ωB97M-V, Ta(O)H2⁻ is a mixture of spins (⟨S²⟩ is 0.39, against 0.00 for a pure singlet), and no energy is corrected for that.", "ωB97M-V": 1.3, "PBE0-D3(BJ)": 1.23, "r²SCAN-D4": 1.3, "B2GP-PLYP-D3(BJ)": 1.2, "CCSD(T)": 1.34}, {"member": "Ta(O)Me2 (X = Me)", "ωB97M-V": 1.07, "PBE0-D3(BJ)": 0.92, "r²SCAN-D4": 0.87, "B2GP-PLYP-D3(BJ)": 1.07, "CCSD(T)": 1.22}, {"member": "TaOF2 (X = F)", "ωB97M-V": 1.84, "PBE0-D3(BJ)": 1.7, "r²SCAN-D4": 1.61, "B2GP-PLYP-D3(BJ)": 1.8, "CCSD(T)": 1.89}, {"member": "TaOCl2 (X = Cl)", "ωB97M-V": 1.95, "PBE0-D3(BJ)": 1.78, "r²SCAN-D4": 1.7, "B2GP-PLYP-D3(BJ)": 1.9, "CCSD(T)": 2.01}, {"member": "TaOBr2 (X = Br)", "ωB97M-V": 1.99, "PBE0-D3(BJ)": 1.85, "r²SCAN-D4": 1.83, "B2GP-PLYP-D3(BJ)": 1.92, "CCSD(T)": 2.04}, {"member": "TaOI2 (X = I)", "note": "The singlet of TaOI2⁻ lies too close to its triplet to be sure of its spin.", "ωB97M-V": 2.06, "PBE0-D3(BJ)": 2.03, "r²SCAN-D4": 1.95, "B2GP-PLYP-D3(BJ)": 1.86, "CCSD(T)": 1.96}, {"member": "TaO(NH2)2 (X = NH2, amido)", "ωB97M-V": 0.77, "PBE0-D3(BJ)": 0.66, "r²SCAN-D4": 0.59, "B2GP-PLYP-D3(BJ)": 0.82, "CCSD(T)": 0.92}, {"member": "TaO(OH)2 (X = OH, hydroxo)", "ωB97M-V": 1.15, "PBE0-D3(BJ)": 1.05, "r²SCAN-D4": 0.98, "B2GP-PLYP-D3(BJ)": 1.16, "CCSD(T)": 1.26}, {"member": "TaO(OMe)2 (X = OMe, methoxo)", "ωB97M-V": 1.02, "PBE0-D3(BJ)": 0.9, "r²SCAN-D4": 0.85, "B2GP-PLYP-D3(BJ)": 1.0, "CCSD(T)": 1.11}], "agreement": {"margin": 0.05, "all methods": {"on_each_member's_sign": {"agree": 9, "disagree": 0}, "on_each_pair's_order": {"agree": 30, "disagree": 1, "too_close_to_tell": 5}}, "PBE0-D3(BJ) against ωB97M-V": {"on_each_member's_sign": {"agree": 9, "disagree": 0}, "on_each_pair's_order": {"agree": 34, "disagree": 0, "too_close_to_tell": 2}, "mean_difference": -0.114, "mean_absolute_difference_as_percent_of_the_mean_size": 7.8, "mean_absolute_difference_in_changes_between_members_as_percent_of_their_mean_size": 8.7}, "r²SCAN-D4 against ωB97M-V": {"on_each_member's_sign": {"agree": 9, "disagree": 0}, "on_each_pair's_order": {"agree": 34, "disagree": 0, "too_close_to_tell": 2}, "mean_difference": -0.163, "mean_absolute_difference_as_percent_of_the_mean_size": 11.2, "mean_absolute_difference_in_changes_between_members_as_percent_of_their_mean_size": 13.8}, "B2GP-PLYP-D3(BJ) against ωB97M-V": {"on_each_member's_sign": {"agree": 9, "disagree": 0}, "on_each_pair's_order": {"agree": 31, "disagree": 1, "too_close_to_tell": 4}, "mean_difference": -0.0467, "mean_absolute_difference_as_percent_of_the_mean_size": 4.1, "mean_absolute_difference_in_changes_between_members_as_percent_of_their_mean_size": 14.3}, "CCSD(T) against ωB97M-V": {"on_each_member's_sign": {"agree": 9, "disagree": 0}, "on_each_pair's_order": {"agree": 31, "disagree": 1, "too_close_to_tell": 4}, "mean_difference": 0.0667, "mean_absolute_difference_as_percent_of_the_mean_size": 6.1, "mean_absolute_difference_in_changes_between_members_as_percent_of_their_mean_size": 14.2}}}, {"quantity": "the peak of the total cross section for ionisation by electrons, in Å²", "methods_and_checks": ["The binary-encounter-Bethe (BEB) model, on PySCF's Hartree–Fock orbitals with its threshold moved to DFT's ionisation energy, or on G₀W₀'s levels from ωB97X-D3(BJ). Both have core potentials beyond Ne. On 1 measured peak cross section of a transition metal's compound, BEB on Hartree–Fock's levels is off by 0.30 Å² (2.0%), but that is too few to judge."], "members": [{"member": "Ta(O)H2 (X = H)", "BEB on Hartree–Fock's levels": 6.84, "BEB on G₀W₀'s levels": 7.66}, {"member": "Ta(O)Me2 (X = Me)", "BEB on Hartree–Fock's levels": 11.9, "BEB on G₀W₀'s levels": 13.5}, {"member": "TaOF2 (X = F)", "BEB on Hartree–Fock's levels": 6.91, "BEB on G₀W₀'s levels": 8.18}, {"member": "TaOCl2 (X = Cl)", "BEB on Hartree–Fock's levels": 10.9, "BEB on G₀W₀'s levels": 12.5}, {"member": "TaOBr2 (X = Br)", "BEB on Hartree–Fock's levels": 12.5, "BEB on G₀W₀'s levels": 14.1}, {"member": "TaOI2 (X = I)", "BEB on Hartree–Fock's levels": 15.0, "BEB on G₀W₀'s levels": 16.7}, {"member": "TaO(NH2)2 (X = NH2, amido)", "BEB on Hartree–Fock's levels": 10.9, "BEB on G₀W₀'s levels": 12.6}, {"member": "TaO(OH)2 (X = OH, hydroxo)", "BEB on Hartree–Fock's levels": 8.91, "BEB on G₀W₀'s levels": 10.5}, {"member": "TaO(OMe)2 (X = OMe, methoxo)", "BEB on Hartree–Fock's levels": 13.8, "BEB on G₀W₀'s levels": 16.1}], "agreement": {"BEB on G₀W₀'s levels against BEB on Hartree–Fock's levels": {"on_each_member's_sign": {"agree": 9, "disagree": 0}, "on_each_pair's_order": {"agree": 35, "disagree": 0, "too_close_to_tell": 1}, "mean_difference": 1.58, "mean_absolute_difference_as_percent_of_the_mean_size": 14.5, "mean_absolute_difference_in_changes_between_members_as_percent_of_their_mean_size": 12.1}}}, {"quantity": "the mean static electronic polarisability, in Å³", "methods_and_checks": ["ωB97M-V without its VV10 term, in PySCF, with all electrons in x2c-TZVPPall and diffuse functions. The polarisability is the electronic part alone, from the dipole in small static fields. The check that follows covers only the members that are marked as within it. On 16 measured polarisabilities (of hydrides, halides, three metallocenes and OsO4), ωB97M-V is off by a mean of 0.31 Å³ (3.6%), which passes the limit of 6% that was set beforehand, as do its trends."], "members": [{"member": "Ta(O)H2 (X = H)", "ωB97M-V": 7.79}, {"member": "Ta(O)Me2 (X = Me)", "ωB97M-V": 11.3}, {"member": "TaOF2 (X = F)", "ωB97M-V": 6.39}, {"member": "TaOCl2 (X = Cl)", "ωB97M-V": 10.4}, {"member": "TaOBr2 (X = Br)", "ωB97M-V": 12.6}, {"member": "TaOI2 (X = I)", "ωB97M-V": 16.7}, {"member": "TaO(NH2)2 (X = NH2, amido)", "ωB97M-V": 9.83}, {"member": "TaO(OH)2 (X = OH, hydroxo)", "ωB97M-V": 8.01}, {"member": "TaO(OMe)2 (X = OMe, methoxo)", "ωB97M-V": 12.2}]}]}